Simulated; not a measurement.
{"formula": "C7H6FNS", "space_group": "P-1", "property": "refractive index and optical absorption", "method": {"name": "r²SCAN+rVV10 by independent particles, moved to HSE06's gap, without excitons, local fields, phonons or spin–orbit coupling", "program": "dft", "known_error": "In our tests on three crystals of molecules or rare-gas atoms the refractive index was 6 to 9% too high, partly because their relaxed cells are denser than the measured ones."}, "notes": ["Local fields, which are strong in a molecule or a molecular ion, would lower the index most along its bonds, and can halve the birefringence.", "The onsets rest on HSE06's gap, which is too narrow in such crystals, and leave out excitons, which lower a real edge and so take back much of that error, or reverse it. In our two tests, that gap lay 0.3 and 0.4 eV above the measured edge of absorption.", "Coordinates of k are in the reciprocal axes of the conventional cell.", "The remaining notes are on the crystal's structure and ground state.", "In a crystal of molecules, the gap in r²SCAN+rVV10 was typically 35 to 45% narrower than by G₀W₀ in our tests."], "values": {"refractive_index_at_long_wavelengths": 1.89, "electronic_permittivity": 3.59, "refractive_index_at_589_nm": 1.98, "refractive_index_at_589_nm_by_polarisation": {"at 18° from a": 1.66, "at 41° from b": 2.04, "at 47° from c": 2.19}, "birefringence_at_long_wavelengths": 0.445, "birefringence_at_589_nm": 0.536, "abbe_number": 13, "onset_of_direct_absorption_at_1_per_μm_eV": 3.27, "onset_above_band_gap_eV": 0.37, "onset_of_direct_absorption_at_10_per_μm_eV": 3.59, "direct_absorption_at_589_nm_per_μm": 0, "efficiency_of_an_ideal_solar_cell_0.5_μm_thick_by_direct_absorption_percent": 2.2}, "structure": {"cell": {"a": 3.832, "b": 10.817, "c": 15.825, "alpha": 94.52, "beta": 96.68, "gamma": 89.35}, "sites": [["C", "2i", 0.0159, 0.1865, 0.2841], ["C", "2i", 0.0388, 0.9502, 0.8457], ["C", "2i", 0.0537, 0.7841, 0.6265], ["C", "2i", 0.093, 0.926, 0.7608], ["C", "2i", 0.1291, 0.1385, 0.1154], ["C", "2i", 0.1836, 0.2733, 0.2419], ["C", "2i", 0.2428, 0.2502, 0.1575], ["C", "2i", 0.2487, 0.452, 0.8493], ["C", "2i", 0.3127, 0.425, 0.7653], ["C", "2i", 0.3531, 0.3672, 0.9083], ["C", "2i", 0.4237, 0.7697, 0.1974], ["C", "2i", 0.4495, 0.7172, 0.3481], ["C", "2i", 0.4756, 0.3134, 0.7408], ["C", "2i", 0.4802, 0.7431, 0.113], ["H", "2i", 0.1257, 0.9671, 0.6074], ["H", "2i", 0.1278, 0.0355, 0.8817], ["H", "2i", 0.1143, 0.5361, 0.8691], ["H", "2i", 0.193, 0.8616, 0.522], ["H", "2i", 0.2324, 0.9944, 0.731], ["H", "2i", 0.2234, 0.4901, 0.7183], ["H", "2i", 0.2727, 0.3592, 0.2771], ["H", "2i", 0.2945, 0.855, 0.2168], ["H", "2i", 0.38, 0.3156, 0.125], ["H", "2i", 0.3594, 0.6401, 0.4568], ["H", "2i", 0.3968, 0.8057, 0.0644], ["H", "2i", 0.4336, 0.5339, 0.3733], ["N", "2i", 0.1266, 0.8777, 0.5827], ["N", "2i", 0.4198, 0.6238, 0.3958], ["S", "2i", 0.0499, 0.637, 0.5826], ["S", "2i", 0.403, 0.865, 0.387], ["F", "2i", 0.1886, 0.1147, 0.0333], ["F", "2i", 0.2859, 0.3925, 0.9895]], "relaxed_in": "r²SCAN+rVV10", "starting_structure": "a measured one from the Crystallography Open Database"}, "ground_state": {"method": "r²SCAN+rVV10", "program": "dft", "energy_above_hull_meV_per_atom": 233, "magnetic_order": "none"}, "notes_on_the_results": {"notes": ["Every transition is moved up by 0.82 eV, which makes the least direct gap 3.20 eV, as in HSE06. The band gap in HSE06 is 2.89 eV, and without phonons nothing is absorbed between the two.", "The transition across r²SCAN+rVV10's least direct gap, at the zone-boundary point k = (0.5, 0.5, −0.5), is forbidden or nearly so: its Kane energy 2|p|²/m is under 0.01 eV. The first transition at that point whose mean Kane energy is 1 eV or more lies 1.17 eV higher.", "Some polarisation reaches 1 per μm at 3.22 eV, and at 3.37 eV all of them do, a spread of 0.16 eV. The first polarisation lies at 27° from b and the last at 16° from a, 78° apart.", "Up to 10 eV, the mean ε₂, smoothed by 0.1 eV, has peaks of 4.0 at 4.9 eV, 3.6 at 5.9 eV, 4.8 at 6.3 eV and 2.3 at 7.6 eV.", "Sunlight (AM1.5G) offers 2.5 mA/cm² above the band gap of 2.89 eV, of which a film 500 nm thick on a mirror, with no reflection at its front, absorbs 0.9 by direct transitions. With only the radiative loss of a perfect absorber with that gap, a film's efficiency would be 2.2%. With so indirect a gap a real film also absorbs with a phonon's help, as silicon does, and could be far more efficient.", "The remaining notes are on the crystal's structure and ground state.", "Its volume ends 8% smaller than in the measured structure from which it began. The calculation leaves out thermal and zero-point expansion."]}, "run_times": {"this_property": ["HSE06 single point with band energies (64 atoms, 12 k-points, bands at 6 k-points): 41 s on 32 vCPUs (Intel Xeon).", "r²SCAN+rVV10 single point with independent-particle optics (64 atoms, 28 k-points, 14-point k-mesh for the optics, 260 bands, k·p interpolation between the k-points): 87 s on 16 vCPUs (Intel Xeon).", "r²SCAN+rVV10 single point with independent-particle optics (64 atoms, 28 k-points, 1 k-point for the optics, 83 empty bands): 34 s on 16 vCPUs (Intel Xeon).", "Together these used 54 vCPU-minutes."]}}